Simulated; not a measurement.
{"formula": "MgNbNi6", "space_group": "P4/mmm", "property": "relaxed structure and formation energy", "method": {"name": "r²SCAN", "program": "dft", "known_error": "On magnetic metals in our tests, it missed measured formation enthalpies by 0.08 eV per atom and volumes by 2% on average. Its competing phases and elements may have used any of our builds. Put on one zero, their energies agreed within 0.13 meV per atom in nine of ten, but about one magnetic run in fifty ended in another state."}, "notes": ["A learned potential took the relaxation's first steps, and DFT finished it. No distortion of lower symmetry was looked for, except any that an order of spins or orbitals brings, so the crystal may be unstable against one.", "The hull is built from a list of measured and predicted phases of these elements, in the same method. Most of those were relaxed by a learned potential and then loosely by DFT, which in a few left the potential's cell as it was.", "In our tests the cohesive energies of 22 transition metals missed by 0.4 eV per atom on average, and a compound carries its elements' errors in proportion.", "The states at the Fermi level are averaged over about 0.1 eV.", "A label such as Ni1 counts that element's sites, in the structure's order.", "The formation energy is relative to hcp Mg, bcc Nb and ferromagnetic fcc Ni.", "Our list of phases has no other structure of this formula, so none was compared."], "caution": "Some of these results are doubtful; see the notes after them.", "structure": {"cell": {"a": 3.636, "c": 7.159}, "sites": [["Mg", "1a", 0, 0, 0], ["Nb", "1b", 0, 0, 0.5], ["Ni", "1c", 0.5, 0.5, 0], ["Ni", "1d", 0.5, 0.5, 0.5], ["Ni", "4i", 0, 0.5, 0.2518]], "relaxed_in": "r²SCAN", "before_relaxation": {"source": "a guess, made by putting other elements into a known structure and scaling its cell", "space_group": "P4/mmm", "cell": {"a": 3.63, "c": 7.212}, "sites": [["Mg", "1a", 0, 0, 0], ["Nb", "1b", 0, 0, 0.5], ["Ni", "1c", 0.5, 0.5, 0], ["Ni", "1d", 0.5, 0.5, 0.5], ["Ni", "4i", 0, 0.5, 0.2556]]}}, "values": {"formation_energy_eV_per_atom": -0.198, "energy_above_hull_meV_per_atom": 6, "cohesive_energy_eV_per_atom": 4.71, "band_gap_eV": 0.0, "states_at_fermi_level_per_eV_per_atom": 0.53, "unenhanced_sommerfeld_coefficient_mJ_per_K2_per_mol_of_atoms": 1.24, "density_g_per_cm3": 8.24, "volume_Å3_per_atom": 11.83, "magnetic_order": "ferromagnetic", "kind_of_order_is_decided_in_this_method": true, "net_moment_μB_per_formula_unit": 0.49, "dimensions_of_bonding": 3, "is_polar": false, "nearest_neighbours_Å": {"Nb–Ni": 2.54, "Ni–Ni": 2.54, "Mg–Ni": 2.56}, "neighbours": {"Mg": "12 Ni (8 at 2.56 and 4 at 2.57 Å) [cuboctahedron]", "Nb": "12 Ni (8 at 2.54 and 4 at 2.57 Å) [cuboctahedron]", "Ni1": "8 Ni at 2.56 Å and 4 Mg at 2.57 Å [cuboctahedron]", "Ni2": "8 Ni at 2.54 Å and 4 Nb at 2.57 Å [cuboctahedron]", "Ni3": "2 Nb at 2.54 Å, 8 Ni (2 at 2.54, 2 at 2.56 and 4 at 2.57 Å) and 2 Mg at 2.56 Å [cuboctahedron]"}, "shortest_distances_of_other_pairs_Å": {"Mg–Nb": 3.58, "Mg–Mg": 3.64, "Nb–Nb": 3.64}, "lowest_mixture_of_other_formulas": [{"formula": "NbNi3", "space_group": "Pmmn", "share_of_atoms": 0.5, "formation_energy_eV_per_atom": -0.281, "structure_is_from": "the Materials Project"}, {"formula": "MgNi2", "space_group": "P6_3/mmc", "share_of_atoms": 0.375, "formation_energy_eV_per_atom": -0.167, "structure_is_from": "the Materials Project"}, {"formula": "Ni", "share_of_atoms": 0.125}], "energy_above_that_mixture_meV_per_atom": 6}, "notes_on_the_results": {"notes": ["DFT often gives a metal weak moments that the real one lacks, so this one's may not be real."]}, "run_times": {"relaxation_and_ground_state": ["The learned potential PET-OMat, first guess at the structure, which DFT may not use (8 atoms): 7 s on 4 vCPUs (AMD EPYC).", "r²SCAN single point, 10 runs: from 6 s (8 atoms, 100 k-points, spin-polarised) to 45 s (16 atoms, 192 k-points, spin-polarised, light settings) on 4 vCPUs, summing to 3.0 min.", "r²SCAN single point, 4 runs (spin-polarised): from 15 s (16 atoms, 192 k-points, light settings) to 26 s (32 atoms, 100 k-points, light settings) on 16 vCPUs (AMD EPYC), summing to 74 s.", "r²SCAN relaxation (8 atoms, 384 k-points, spin-polarised, 5 steps): 9 s on 16 vCPUs (AMD EPYC).", "r²SCAN single point with band energies (8 atoms, 968 k-points, bands at 234 k-points, spin-polarised): 14 s on 16 vCPUs (AMD EPYC).", "Together these used 39 vCPU-minutes."]}}